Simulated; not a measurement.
{"formula": "LaGaSe2", "space_group": "Pm", "property": "electronic permittivity and Born charges", "method": {"name": "HSE06 perturbation theory, with the ions held, on the structure from r²SCAN+rVV10", "program": "dft", "known_error": "In our tests of HSE06 on 19 crystals without moments, the electronic permittivity was typically 2% from the measured one, and at worst 35% too low."}, "notes": ["The indices and the reflectance, at normal incidence, hold well below the gap and above the vibrations, and the polarisability is by Clausius and Mossotti's relation. A single permittivity is a mean over directions, and the single index and the reflectance follow from the mean electronic permittivity. The principal indices are listed lowest first, and the birefringence is their spread.", "Tensors have x along a and y in the plane of a and b, and a Born tensor is that of the atom at its site's listed position, with a row for each direction of the field. An element's sites are numbered in the structure's order.", "The structure's stability wasn't tested in HSE06."], "caution": "Some of these results are doubtful; see the notes after them.", "values": {"electronic_permittivity": 11.3, "refractive_index": 3.36, "principal_refractive_indices": [3.21, 3.246, 3.623], "birefringence": 0.413, "reflectance_below_the_gap": 0.294, "electronic_polarisability_Å3_per_formula_unit": 18.2, "electronic_permittivity_tensor": [[10.3, 0, -0.1], [0, 13.1, 0], [-0.1, 0, 10.5]], "born_charges_e": [{"site": "La", "mean": 3.67, "tensor": [[3.48, 0, 0.24], [0, 3.96, 0], [0.31, 0, 3.57]]}, {"site": "Ga", "mean": 2.15, "tensor": [[2.03, 0, -0.49], [0, 2.41, 0], [-0.32, 0, 1.99]]}, {"site": "Se1", "mean": -3.18, "tensor": [[-2.96, 0, 0.07], [0, -3.79, 0], [-0.17, 0, -2.79]]}, {"site": "Se2", "mean": -2.64, "tensor": [[-2.55, 0, 0.18], [0, -2.58, 0], [0.19, 0, -2.78]]}]}, "structure": {"cell": {"a": 4.212, "b": 4.24, "c": 5.866, "beta": 110.11}, "sites": [["La", "1a", 0, 0, 0], ["Ga", "1b", 0.3267, 0.5, 0.4151], ["Se", "1a", 0.7149, 0, 0.4231], ["Se", "1b", 0.4369, 0.5, 0.8574]], "relaxed_in": "r²SCAN+rVV10", "starting_structure": "a calculated one from the Alexandria database"}, "ground_state": {"method": "r²SCAN+rVV10", "program": "dft", "energy_above_hull_meV_per_atom": 28, "magnetic_order": "none"}, "notes_on_the_results": {"notes": ["Those differ slightly, which adds to the error of any difference between the runs, and can by itself fail a check.", "The field's first k-mesh was too coarse, so HSE06's response is from a finer one.", "Where the gap without exact exchange is narrow or closed, as it is here, HSE06's electronic permittivity can be far off.", "The remaining notes are on the crystal's structure and ground state.", "At its size, the gap in r²SCAN+rVV10 is typically 20 to 40% too narrow, by our tests, and can be under half the real one."]}, "run_times": {"this_property": ["HSE06 single point (4 atoms, 80 k-points): 17 s on 16 vCPUs (Intel Xeon).", "HSE06 DFPT permittivity and Born charges with their ground state (4 atoms, 80 k-points): 5.2 min on 16 vCPUs (Intel Xeon).", "r²SCAN DFPT permittivity and Born charges with their ground state (4 atoms, 80 k-points): 36 s on 4 vCPUs (AMD EPYC).", "r²SCAN DFPT permittivity and Born charges with their ground state (4 atoms, 216 k-points, further k-points of its own for the field's response): 49 s on 4 vCPUs (AMD EPYC 9R45).", "HSE06 DFPT permittivity and Born charges with their ground state (4 atoms, 350 k-points, further k-points of its own for the field's response): 89 s on 32 vCPUs (AMD EPYC).", "Together these used 2.3 vCPU-hours."]}}